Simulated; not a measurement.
{"formula": "Tl3Mn2ZrTe6", "space_group": "C2/m", "property": "band gap", "method": {"name": "HSE06, without phonons or spin–orbit coupling", "program": "dft", "known_error": "In our tests HSE06 left no gap in two magnets that are measured to have one of about 1 eV or more."}, "notes": ["The calculation keeps the crystal's symmetry, so it could miss a gap that needs orbitals or charges to order, or atoms to pair.", "The remaining notes are on the crystal's structure and ground state.", "r²SCAN+rVV10 can give a metal moments that are too large, or that the real one lacks, and can choose the wrong order."], "structure": {"cell": {"a": 7.272, "b": 12.598, "c": 8.179, "beta": 107.18}, "sites": [["Tl", "2a", 0, 0, 0], ["Tl", "4g", 0, 0.3382, 0], ["Mn", "4h", 0, 0.1679, 0.5], ["Zr", "2d", 0, 0.5, 0.5], ["Te", "4i", 0.2302, 0, 0.702], ["Te", "8j", 0.236, 0.3318, 0.7044]], "relaxed_in": "r²SCAN+rVV10", "starting_structure": "a calculated one from the Alexandria database"}, "values": {"band_gap_eV": 0.0}, "ground_state": {"method": "r²SCAN+rVV10", "program": "dft", "energy_above_hull_meV_per_atom": 19, "band_gap_eV": 0.0, "band_gap_with_spin_orbit_eV": 0.0, "magnetic_order": "ferromagnetic"}, "notes_on_the_results": {"notes": ["Neither spin has a gap at the Fermi level in HSE06."]}, "run_times": {"this_property": ["HSE06 single point with band energies (12 atoms, 45 k-points, bands at 10 k-points, spin-polarised): 1.8 min on 16 vCPUs (Intel Xeon).", "HSE06 single point with band energies (12 atoms, 45 k-points, bands at 10 k-points, spin-polarised): 76 s on 32 vCPUs (Intel Xeon).", "PBEsol+U single point, 2 runs (12 atoms, 8 k-points, spin-polarised): 13 to 17 s each on 4 vCPUs (Intel Xeon).", "PBEsol+U search for the lowest filling of the orbitals (12 atoms, 8 k-points, spin-polarised, light settings): 15 s on 4 vCPUs (Intel Xeon).", "Together these used 73 vCPU-minutes."]}}